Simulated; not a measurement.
{"material": "amorphous Si₈₇Al₁₃ oxynitride with 87% N", "nominal_atomic_percent": {"Al": 5.54, "N": 49.95, "O": 7.46, "Si": 37.05}, "how_its_cells_were_made": "The learned potential PET-MAD-S 1.6 cooled 6 melts of about 101 atoms (starting temperature 4000 to 4200 K) at 89 to 92 K/ps, with its pressure corrected to DFT's, to 45% of their starting temperature, and then to 300 K in a few ps. VASP, in r²SCAN+rVV10 without spin, then relaxed each glass's atoms and volume at 0 K. Springs kept the hot anions from pairing. So fast a quench leaves more disorder than a real glass has, and the composition may really crystallise or unmix.", "cell": "Number 1 of 6. One cell's values scatter about the glass's.", "atoms_in_the_cell": {"Al": 6, "N": 50, "O": 8, "Si": 37}, "structure": {"method": "A learned potential's quench, last relaxed in r²SCAN+rVV10 by our DFT code.", "cubic_cell_side_angstrom": 10.388, "positions_angstrom": {"Al": [[3.66, 5.79, 2.31], [2.4, 2.29, 3.37], [3.2, 6.2, 5.31], [5.7, 6.19, 7.71], [10.08, 1.86, 3.59], [0.12, 6.39, 6.52]], "N": [[6.72, 2.68, 9.24], [9.06, 9.05, 8.58], [2.74, 4.44, 5.5], [9.78, 2.22, 1.67], [6.53, 2.81, 1.9], [9.69, 3.13, 8.8], [2.84, 1.84, 5.11], [0.95, 3.57, 3.15], [4.19, 9.05, 6.52], [4.04, 2.61, 7.56], [3.9, 2.18, 2.37], [8.88, 1.11, 7.7], [8.5, 1.14, 4.42], [3.78, 7.36, 1.35], [8.91, 7.31, 6.44], [8.29, 6.68, 9.41], [7.28, 5.03, 5.06], [5.44, 6.32, 9.52], [4.43, 8.82, 9.38], [6.42, 10.11, 8.68], [7.79, 9.52, 2.71], [0.49, 7.71, 10.17], [5.28, 3.09, 4.9], [3.0, 10.1, 1.51], [9.88, 8.15, 4.03], [1.53, 1.55, 7.7], [7.3, 7.15, 3.72], [6.47, 8.19, 0.81], [1.78, 7.41, 5.83], [8.12, 0.77, 0.04], [5.83, 4.48, 7.29], [6.96, 9.24, 5.26], [5.49, 0.62, 0.71], [4.98, 6.75, 5.36], [10.24, 5.0, 0.46], [0.48, 5.8, 8.19], [2.08, 8.72, 3.26], [0.1, 2.07, 5.49], [5.48, 5.23, 2.89], [2.17, 6.13, 3.64], [2.92, 6.26, 9.34], [1.9, 3.68, 9.32], [10.29, 5.26, 5.06], [10.28, 9.85, 1.74], [7.8, 2.9, 6.54], [6.52, 7.78, 7.53], [5.01, 8.67, 3.38], [0.28, 0.45, 9.77], [8.65, 4.45, 2.79], [1.61, 8.59, 8.19]], "O": [[2.93, 4.69, 1.25], [4.49, 3.92, 9.78], [3.22, 1.52, 9.97], [9.07, 7.34, 1.6], [1.25, 0.97, 3.2], [5.88, 0.83, 3.7], [7.22, 5.38, 0.86], [1.53, 10.04, 5.89]], "Si": [[1.49, 10.01, 2.33], [1.47, 7.01, 8.94], [8.12, 2.71, 8.22], [8.31, 8.0, 4.99], [6.56, 8.32, 2.54], [0.29, 9.16, 9.22], [7.27, 0.08, 4.04], [2.34, 8.87, 6.65], [0.35, 4.42, 9.24], [3.87, 1.09, 1.02], [8.79, 5.06, 4.33], [0.05, 1.58, 8.5], [4.13, 7.27, 10.07], [3.58, 8.68, 2.36], [8.07, 0.0, 8.83], [3.06, 4.67, 10.06], [8.19, 7.68, 7.97], [10.07, 3.89, 1.85], [5.37, 2.29, 3.23], [3.76, 3.03, 5.84], [6.84, 6.66, 10.34], [9.61, 6.64, 0.22], [5.28, 8.53, 5.16], [5.29, 3.39, 8.48], [1.52, 1.3, 5.99], [6.75, 1.8, 0.45], [8.91, 1.71, 5.95], [1.4, 4.7, 4.36], [5.34, 9.0, 7.89], [2.72, 2.3, 8.64], [9.29, 8.7, 2.48], [5.76, 9.55, 10.24], [1.21, 7.6, 4.14], [9.68, 0.8, 0.78], [6.9, 4.47, 2.12], [6.12, 6.02, 4.25], [6.52, 3.78, 5.9]]}}, "density": {"method": "The volume that VASP's r²SCAN+rVV10 gave after the learned potential's quench.", "known_error": "It was 4% from the measured density (root mean square) in 45 oxide glasses and dense films.", "g_per_cm3": 3.01}, "thermal_conductivity": {"method": "Calculated by the harmonic theory of Allen and Feldman, in r²SCAN+rVV10 without spin, by our plane-wave PAW DFT code. That relaxed the cell's atoms again at its volume, to 0.003 eV/Å, and found its force constants by perturbation theory, at 500 eV and Γ. They were interpolated to 4×4×4 wavevectors, with the long-ranged forces of the Born charges. A mode's diffusivity sums its couplings to the others by the heat flux, and we gave that sum's delta function a Gaussian's standard deviation of 1.8 meV, which is four spacings of the lower half of the modes. The modes have Bose–Einstein statistics, and the structure is frozen at every temperature. Anharmonicity, the long free paths of sound waves, any electrons' heat and a film's interfaces are left out.", "known_error": "It usually reads low, and it failed its check on films. For about 55 bulk oxide glasses at room temperature, it gave a median 0.8 of the measured value, and 0.65 to 1.1 for eight in ten. About a quarter of those were measured as diffusivities, which we multiplied by our own heat capacities. For 19 oxide and nitride films the median was 0.8 too, but that range was 0.5 to 1.6, and it predicted the changes between one laboratory's films no better than assuming none. In–Zn and In–Ga–Zn oxides read 0.45 to 0.75, and no oxide of Hf or Zr could be checked. Other temperatures are nearly unchecked, and the cold values can be much lower still, as Si₃N₄'s was at 100 K.", "cautions": ["Some of these results are doubtful; see the notes after them."], "at_300_k_w_per_m_k": 1.45, "along_x_y_and_z_at_300_k_w_per_m_k": [1.61, 1.33, 1.41], "by_temperature_w_per_m_k": {"100 K": 0.523, "150 K": 0.856, "200 K": 1.11, "250 K": 1.3, "300 K": 1.45, "400 K": 1.64, "500 K": 1.76, "600 K": 1.83}, "notes_on_the_results": {"cautions": ["In this cell, halving or doubling the Gaussian changes the value at 100 K by 18%."]}}, "dielectric_response": {"method": "Perturbation theory in r²SCAN+rVV10 by our DFT code, on a shifted 2×2×2 mesh, with the ions' part from the harmonic modes at Γ. One soft mode can dominate that part in a cell.", "known_error": "These weren't themselves checked against measurements. In 356 oxide cells both constants were a median 2% above those of a method in VASP, whose static constant erred by about 25% against measured oxides. That one was 1.6 to 1.8 times too high for five of nine films with much La or Zr, and only 0.4 to 0.6 of the four highest measured constants, those of Nb₂O₅, SrTa₂O₆, LaLuO₃ and a bismuth borate.", "electronic_dielectric_constant": 3.93, "static_dielectric_constant": 8.82, "mean_born_charges_e": {"Al": 2.74, "N": -2.41, "O": -2.06, "Si": 3.26}}, "run_times": ["r²SCAN+rVV10 relaxation, perturbation theory with a field and Allen–Feldman sums in our DFT code (101 atoms): 335 s on 16 vCPUs (AMD EPYC)."]}